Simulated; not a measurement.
{"formula": "MnGa", "space_group": "R-3m", "property": "magnetic moments under pressure", "method": {"name": "r²SCAN, from cells of slightly less and more volume with the shape and atoms relaxed, at 0 K", "program": "dft", "known_error": "In our tests of r²SCAN on three strongly magnetic metals, the net moment's fall with pressure was within 12% of the measured one in two of them, but three times too small in YFe₂, and in 29 crystals whose d ln m/d ln V was 1 or more, another meta-GGA found no magnetic order in half, and typically differed by a factor of two in the rest."}, "notes": ["r²SCAN can give V, Cr or Mn moments that are too large, or that the real metal lacks, and may then make it far too soft. In one test, on ten metals in which a third or more of the atoms were of those elements and had at least 1 μB, three bulk moduli were 24 to 43% below the measured ones, and the rest within 18%.", "The remaining notes are on the crystal's structure and ground state.", "A real form can lie above another if it is made at high pressure or temperature. DFT can also misrank two forms, as r²SCAN puts rutile above anatase, and hcp Co above bcc.", "r²SCAN can give a metal moments that are too large, or that the real one lacks, and can choose the wrong order.", "r²SCAN's large moments on Mn made several metals' volumes over 5% too large in our tests."], "caution": "The crystal's structure or ground state is in some doubt; see the notes after the results.", "structure": {"cell": {"a": 12.684, "c": 8.157}, "sites": [["Mn", "3a", 0, 0, 0], ["Mn", "18h", 0.074, 0.926, 0.2503], ["Mn", "18h", 0.1217, 0.8783, 0.5634], ["Ga", "3b", 0, 0, 0.5], ["Ga", "18f", 0.3743, 0, 0], ["Ga", "18h", 0.1157, 0.8843, 0.922]], "relaxed_in": "r²SCAN", "starting_structure": "a calculated one from the Materials Project"}, "values": {"log_moment_slope_with_log_volume": 0.97, "hydrostatic_bulk_modulus_GPa": 80.8}, "ground_state": {"method": "r²SCAN", "program": "dft", "energy_above_hull_meV_per_atom": 67, "magnetic_order": "antiferromagnetic"}, "notes_on_the_results": {"notes": ["With 2% less and more volume (steps of 0.02 in ln V), and the shape and atoms relaxed, in the same magnetic order, the pressure changes by +1.70 and −1.54 GPa, which is a bulk modulus of 80.8 GPa. Each 1% of volume changes a by 0.31% and c by 0.38%.", "The integral of the spin density's size, which is 1.83 μB per atom, changes by −1.96% when squeezed and by +1.90% when stretched, so d ln m/d ln V is 0.97.", "The remaining notes are on the crystal's structure and ground state.", "The crystal lies 67 meV per atom above another structure of this formula, one from the Materials Project in space group P4/mmm.", "In its magnetic order, a distortion shifts atoms by up to 0.08 Å, which is averaged out in the structure that is given."]}, "run_times": {"this_property": ["r²SCAN relaxation in a fixed cell, 5 runs (52 atoms, 112 k-points, spin-polarised): from 2.9 min (2 steps) to 8.9 min (5 steps) on 16 vCPUs (AMD EPYC), summing to 34 min."]}}